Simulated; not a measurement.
{"formula": "HfPd3In2", "space_group": "Cmmm", "property": "electric field gradients and quadrupole couplings", "method": {"name": "r²SCAN", "program": "our DFT code", "known_error": "In our tests on 74 crystals, 83 quadrupole couplings of various elements lay typically 10% from the measured ones, and within 25% four times in five, though small ones can be far off."}, "notes": ["The gradients are for atoms at rest. Vzz is the tensor's principal value of largest size. A coupling is the size of eQVzz/h, for the isotope's tabulated quadrupole moment Q (Stone, IAEA, INDC(NDS)-0833, 2021). A site's number counts its element's sites in the structure's order.", "Spin–orbit coupling is left out, which can move the gradients at and beside Hf and In. In our tests it moved some heavy elements' by next to nothing, and Bi's in Bi₂Se₃ by over half."], "caution": "Some of these results are doubtful; see the notes after them.", "values": {"sites": {"Hf": {"Vzz_1e21_V_per_m2": 4.37, "asymmetry": 0.75, "isotope": "177Hf", "quadrupole_coupling_size_MHz": 356, "highest_NQR_line_MHz": 71.6}, "Pd1": {"Vzz_1e21_V_per_m2": -2.93, "asymmetry": 0.8, "isotope": "105Pd", "quadrupole_coupling_size_MHz": 46.7, "highest_NQR_line_MHz": 12.8}, "Pd2": {"Vzz_1e21_V_per_m2": -5.41, "asymmetry": 0.34, "isotope": "105Pd", "quadrupole_coupling_size_MHz": 86.4, "highest_NQR_line_MHz": 25.4}, "In1": {"Vzz_1e21_V_per_m2": 9.75, "asymmetry": 0.25, "Vzz_axis": "along c", "isotope": "115In", "quadrupole_coupling_size_MHz": 182, "highest_NQR_line_MHz": 30.2}, "In2": {"Vzz_1e21_V_per_m2": -7.25, "asymmetry": 0.98, "isotope": "115In", "quadrupole_coupling_size_MHz": 135, "highest_NQR_line_MHz": 20.7}, "In3": {"Vzz_1e21_V_per_m2": -12.2, "asymmetry": 0.55, "Vzz_axis": "along c", "isotope": "115In", "quadrupole_coupling_size_MHz": 228, "highest_NQR_line_MHz": 37.1}}}, "structure": {"cell": {"a": 4.684, "b": 14.029, "c": 6.498}, "sites": [["Hf", "4i", 0, 0.1609, 0], ["Pd", "4k", 0, 0, 0.2556], ["Pd", "8n", 0, 0.3257, 0.2292], ["In", "2b", 0.5, 0, 0], ["In", "2c", 0.5, 0, 0.5], ["In", "4j", 0, 0.1694, 0.5]], "relaxed_in": "r²SCAN", "starting_structure": "a calculated one from the Alexandria database"}, "ground_state": {"method": "r²SCAN", "program": "our DFT code", "energy_above_hull_meV_per_atom": 32, "magnetic_order": "none"}, "notes_on_the_results": {"notes": ["By Löwdin's projections, In1's p orbital along the axis of Vzz holds 0.69 electrons, and the two across it 0.88 each on average; In2's p orbital along the axis of Vzz holds 0.74 electrons, and the two across it 0.68 each on average; In3's p orbital along the axis of Vzz holds 0.95 electrons, and the two across it 0.71 each on average. These counts move charge from anions to cations, so they compare only between sites with like neighbours, and to about 0.03 electron. In our tests such counts followed large changes of a gradient, but not always those of about 10%.", "The gradient at Pd1 and Pd2 is what is left of large parts that cancel. In our repeats of gradients over 0.3 × 10²¹ V/m² that passed our other checks, our DFT code's and VASP's sizes differed by over a quarter at 3 of 36 sites of Pd and 12 of 55 of Pt.", "At Hf, Pd1 and Pd2, a coarser mesh of k-points may change the gradient by up to a quarter, or by 0.04 × 10²¹ V/m² where it is small.", "Where the asymmetry is near 1, Vzz's sign and axis say little."]}, "run_times": {"this_property": ["Our DFT code, r²SCAN single point with electric field gradients, 2 runs (12 atoms): 17 s (432 k-points) and 24 s (900 k-points) on 16 vCPUs (AMD EPYC).", "Our DFT code, r²SCAN single point (12 atoms, 432 k-points): 19 s on 16 vCPUs (AMD EPYC).", "Together these used 16 vCPU-minutes."]}}